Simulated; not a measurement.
{"formula": "Fe2B", "space_group": "Fddd", "property": "electric field gradients and quadrupole couplings", "method": {"name": "r²SCAN", "program": "dft", "known_error": "In our tests on 74 crystals, none a known magnet or with a U, 83 quadrupole couplings lay typically 10% from the measured ones, but small ones can be far off, and in four salts with nearly degenerate d orbitals Fe's Mössbauer splittings were mostly 1.6 to 3 times too large."}, "notes": ["The gradients are for atoms at rest. Vzz is the tensor's principal value of largest size. A coupling is the size of eQVzz/h, for the isotope's tabulated quadrupole moment Q (Stone, IAEA, INDC(NDS)-0833, 2021). A site's number counts its element's sites in the structure's order.", "The gradients are those of the magnetic state, whose order, uneven filling of the orbitals or slight distortion can give a site a gradient or an asymmetry that the structure's symmetry forbids. Where it makes a site's atoms differ, the largest is given. An NQR line leaves out the hyperfine field of that order, which would split it.", "The remaining notes are on the crystal's structure and ground state.", "r²SCAN puts the magnetic metals Cr, Fe and Co too low in energy beside many of their compounds, so one that has been made can seem unstable, most of all where that element is among its competing phases.", "r²SCAN can give a metal moments that are too large, or that the real one lacks, and can choose the wrong order."], "caution": "Some of these results are doubtful; see the notes after them.", "structure": {"origin_choice": 2, "cell": {"a": 4.178, "b": 7.263, "c": 14.507}, "sites": [["Fe", "16f", 0.125, 0.2912, 0.125], ["Fe", "16g", 0.125, 0.125, 0.5418], ["B", "16g", 0.125, 0.125, -0.0001]], "relaxed_in": "r²SCAN", "starting_structure": "a calculated one from the Alexandria database"}, "values": {"sites": {"Fe1": {"Vzz_1e21_V_per_m2": 2.64, "asymmetry": 0.1}, "Fe2": {"Vzz_1e21_V_per_m2": 2.61, "asymmetry": 0.11}, "B": {"Vzz_1e21_V_per_m2": 0.9, "asymmetry": 0.08, "Vzz_axis": "towards a neighbouring B", "isotope": "11B", "quadrupole_coupling_size_MHz": 0.886, "highest_NQR_line_MHz": 0.443}}}, "ground_state": {"method": "r²SCAN", "program": "dft", "energy_above_hull_meV_per_atom": 6, "magnetic_order": "ferromagnetic"}, "notes_on_the_results": {"notes": ["Among the atoms of B, Vzz lies along 2 different directions.", "By Löwdin's projections, B's p orbital along the axis of Vzz holds 0.81 electrons, and the two across it 1.04 each on average. These counts move charge from anions to cations, so they compare only between sites with like neighbours, and to about 0.03 electron. In our tests such counts followed large changes of a gradient, but not always those of about 10%.", "At Fe1 and Fe2, a coarser mesh of k-points may change the gradient by up to a quarter, or by 0.04 × 10²¹ V/m² where it is small.", "The remaining notes are on the crystal's structure and ground state.", "The crystal lies 6 meV per atom above another structure of this formula, a measured one (COD 1511153) in space group I4/mcm."]}, "run_times": {"this_property": ["r²SCAN single point with electric field gradients, 2 runs (12 atoms, spin-polarised): 30 s (768 k-points) and 45 s (1,620 k-points) on 16 vCPUs (AMD EPYC).", "r²SCAN single point (12 atoms, 768 k-points, spin-polarised): 37 s on 16 vCPUs (AMD EPYC).", "Together these used 30 vCPU-minutes."]}}